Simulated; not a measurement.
{"formula": "GaAl3N4", "space_group": "P-43m", "property": "elastic stiffness", "method": {"name": "r²SCAN, from the stresses under strains of about 1% with the atoms relaxed, at 0 K", "program": "dft", "known_error": "In our tests of r²SCAN on semiconductors and insulators without moments, the bulk modulus was typically 6% from the measured one (167 crystals), and the shear modulus 4%, mostly too high (57)."}, "notes": ["The constants are the independent ones, in Voigt's notation.", "The first three moduli are a polycrystal's, as Hill's means of Reuss's and Voigt's bounds, and they give the sound speeds and the Debye temperature. The hydrostatic bulk modulus is a single crystal's, in the limit of zero pressure. The minimum conductivity is Cahill's estimate of what vibrations alone would carry in the same solid fully disordered, at high temperature, and isn't the crystal's.", "An elastically stable crystal can still have unstable vibrations.", "The remaining notes are on the crystal's structure and ground state.", "The gap in r²SCAN is typically 20 to 30% too narrow, by our tests."], "caution": "The crystal's structure or ground state is in some doubt; see the notes after the results.", "structure": {"cell": {"a": 4.401}, "sites": [["Ga", "1a", 0, 0, 0], ["Al", "3c", 0, 0.5, 0.5], ["N", "4e", 0.2555, 0.2555, 0.2555]], "relaxed_in": "r²SCAN", "starting_structure": "a calculated one from the Open Quantum Materials Database"}, "values": {"bulk_modulus_GPa": 207, "shear_modulus_GPa": 126, "young_modulus_GPa": 315, "poisson_ratio": 0.25, "elastically_stable": true, "elastic_constants_GPa": {"C11": 302, "C12": 159, "C44": 185}, "density_g_per_cm3": 4.03, "hydrostatic_bulk_modulus_GPa": 207, "bulk_modulus_bounds_GPa": [207, 207], "shear_modulus_bounds_GPa": [113, 140], "universal_anisotropy_index": 1.2, "bulk_over_shear_modulus": 1.64, "young_moduli_along_x_y_z_GPa": [192, 192, 192], "linear_compressibilities_along_x_y_z_per_TPa": [1.61, 1.61, 1.61], "longitudinal_sound_speed_km_per_s": 9.66, "transverse_sound_speed_km_per_s": 5.6, "mean_sound_speed_km_per_s": 6.22, "debye_temperature_K": 841, "minimum_lattice_thermal_conductivity_W_per_m_K": 2.4}, "ground_state": {"method": "r²SCAN", "program": "dft", "energy_above_hull_meV_per_atom": 20, "magnetic_order": "none"}, "notes_on_the_results": {"notes": ["The remaining notes are on the crystal's structure and ground state.", "Another structure of this formula, one from Alexandria in space group Pmn2_1, lies 18 meV per atom below the crystal."]}, "run_times": {"this_property": ["r²SCAN relaxation in a fixed cell for the elastic constants, 2 runs (8 atoms, 256 k-points, 5 steps): 17 to 19 s each on 4 vCPUs (AMD EPYC)."]}}